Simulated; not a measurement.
{"formula": "AgZrVO5", "space_group": "C2/c", "property": "electronic permittivity and Born charges", "method": {"name": "HSE06 perturbation theory, with the ions held, on the structure from r²SCAN", "program": "dft", "known_error": "In our tests of HSE06 on 19 crystals without moments, the electronic permittivity was typically 2% from the measured one, and at worst 35% too low."}, "notes": ["The indices and the reflectance, at normal incidence, hold well below the gap and above the vibrations, and the polarisability is by Clausius and Mossotti's relation. A single permittivity is a mean over directions, and the single index and the reflectance follow from the mean electronic permittivity. The principal indices are listed lowest first, and the birefringence is their spread.", "Tensors have x along a and y in the plane of a and b, and a Born tensor is that of the atom at its site's listed position, with a row for each direction of the field. An element's sites are numbered in the structure's order.", "The remaining notes are on the crystal's structure and ground state.", "r²SCAN puts Cu's and Ag's filled d levels too high, so such a compound's gap is typically 0.8 to 1.5 eV too narrow, and can close."], "caution": "Some of these results are doubtful; see the notes after them.", "structure": {"cell": {"a": 7.407, "b": 8.914, "c": 7.714, "beta": 114.99}, "sites": [["Ag", "4e", 0, 0.3217, 0.25], ["Zr", "4a", 0, 0, 0], ["V", "4e", 0, 0.6652, 0.25], ["O", "4e", 0, 0.0725, 0.25], ["O", "8f", 0.0757, 0.2216, 0.6152], ["O", "8f", 0.1931, 0.4466, 0.8966]], "relaxed_in": "r²SCAN", "starting_structure": "a calculated one from the Alexandria database"}, "values": {"electronic_permittivity": 4.14, "refractive_index": 2.03, "principal_refractive_indices": [1.98, 2.059, 2.063], "birefringence": 0.083, "reflectance_below_the_gap": 0.116, "electronic_polarisability_Å3_per_formula_unit": 14.1, "electronic_permittivity_tensor": [[3.97, 0, -0.11], [0, 4.24, 0], [-0.11, 0, 4.21]], "born_charges_e": [{"site": "Ag", "mean": 1.27, "tensor": [[1.09, 0, -0.01], [0, 1.62, 0], [0, 0, 1.1]]}, {"site": "Zr", "mean": 6.53, "tensor": [[6.2, 0.89, -0.79], [0.94, 6.04, 0.35], [0.41, 0.12, 7.35]]}, {"site": "V", "mean": 4.39, "tensor": [[4.17, 0, 0.54], [0, 4.94, 0], [-0.44, 0, 4.06]]}, {"site": "O1", "mean": -2.91, "tensor": [[-2.02, 0, 1.54], [0, -2.17, 0], [1.38, 0, -4.53]]}, {"site": "O2", "mean": -2.28, "tensor": [[-1.69, 1.1, 0.87], [0.91, -3.01, -1.4], [0.81, -1.54, -2.14]]}, {"site": "O3", "mean": -2.36, "tensor": [[-3.03, -1.21, -1.51], [-1.41, -2.21, -1.05], [-1.49, -0.83, -1.85]]}]}, "ground_state": {"method": "r²SCAN", "program": "dft", "energy_above_hull_meV_per_atom": 37, "magnetic_order": "none"}, "notes_on_the_results": {"notes": ["The structure's stability wasn't tested in HSE06. In r²SCAN a vibration at Γ is imaginary, at 51i cm⁻¹."]}, "run_times": {"this_property": ["HSE06 single point (16 atoms, 3×3×3 k-mesh): 8 s on 16 vCPUs (AMD EPYC).", "HSE06 DFPT permittivity and Born charges with their ground state (16 atoms, 3×3×3 k-mesh, further k-points of its own for the field's response): 1.8 min on 16 vCPUs (Intel Xeon).", "Together these used 31 vCPU-minutes."]}}